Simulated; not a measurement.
{"formula": "Tl3TcBr7", "space_group": "Cm", "property": "magnetic ground state among collinear orders", "method": {"name": "r²SCAN+rVV10", "program": "dft", "known_error": "On insulators without a U in our tests, it told rightly whether a magnet has a net moment or is an antiferromagnet in 124 of 135, missed measured ordered moments by 0.4 μB on average, and gave an order to 9 of 22 that really have none. Its competing phases and elements may have used any of our builds. Put on one zero, their energies agreed within 0.13 meV per atom in nine of ten, but about one magnetic run in fifty ended in another state."}, "notes": ["The moments are spins alone, and a site's is that within a sphere whose radius is about 0.4 of its atom's shortest bond. That holds only a third to three quarters of a 4d or 5d ion's spin.", "A label such as Br1 counts that element's sites, in the structure's order.", "The values with spin–orbit coupling rest on a further run, with no atom moved and the spins started along c. All the others leave it out.", "Without a U, the gap in r²SCAN+rVV10 of a compound with moments on an open d shell can be several times too narrow."], "caution": "Some of these results are doubtful; see the notes after them.", "structure": {"cell": {"a": 9.956, "b": 10.409, "c": 7.479, "beta": 112.04}, "sites": [["Tl", "2a", 0, 0, 0], ["Tl", "4b", 0.0235, 0.2541, 0.4269], ["Tc", "2a", 0.5169, 0, 0.9183], ["Br", "2a", 0.371, 0, 0.1312], ["Br", "2a", 0.6609, 0, 0.7037], ["Br", "2a", 0.9851, 0, 0.6052], ["Br", "4b", 0.1853, 0.3265, 0.117], ["Br", "4b", 0.3578, 0.1743, 0.7155]], "relaxed_in": "r²SCAN+rVV10", "starting_structure": "a calculated one from the Alexandria database"}, "values": {"magnetic_order": "antiferromagnetic", "kind_of_order_is_decided_in_this_method": true, "net_moment_μB_per_formula_unit": 0.0, "site_moments_μB": {"Tc": [2.13, -2.13], "Br1": [0.04, -0.04], "Br4": [0.03, -0.03], "Br5": [0.04, -0.04]}, "with_spin_orbit": {"sizes_of_spin_moments_μB": {"Tc": 2.12}}, "without_it_on_the_same_k_points": {"sizes_of_spin_moments_μB": {"Tc": 2.13}}, "list_of_orders": [{"order": "the ground state's order (spins opposed in all of the Tc–Tc pairs at 7.21 Å and all at 7.46 Å)", "energy_meV_per_magnetic_atom": -9.9}, {"order": "spins opposed in half of the Tc–Tc pairs at 7.21 Å and all at 7.46 Å", "energy_meV_per_magnetic_atom": -7.9}, {"order": "spins opposed in all of the Tc–Tc pairs at 7.21 Å and none at 7.46 Å", "energy_meV_per_magnetic_atom": -7.2}, {"order": "spins opposed in half of the Tc–Tc pairs at 7.21 Å and none at 7.46 Å", "energy_meV_per_magnetic_atom": -5.0}, {"order": "parallel spins", "energy_meV_per_magnetic_atom": 0}]}, "ground_state": {"method": "r²SCAN+rVV10", "program": "dft", "energy_above_hull_meV_per_atom": 78}, "notes_on_the_results": {"notes": ["By their coarse meshes of k-points, the list's energies can be several meV off.", "The crystal's relaxation moved far from the starting structure.", "Spins are opposed in all of the Tc–Tc pairs at 7.20 Å and in all at 7.48 Å. With its spins parallel, the net moment is 3.00 μB per formula unit, which counts the spin outside the spheres too.", "This is the lowest state found from 11 collinear starts. The list's distances and energies, per Tc, are from rougher runs with fewer k-points, on the structure relaxed from parallel spins. With the two compared states relaxed and with the full k-points, this state lies 9.9 meV per Tc below parallel spins. The list leaves out further states, from −3.7 up."]}}